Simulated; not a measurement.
{"step": "cyclo[C(CH3)CH2CH2CH2CH2]* → cyclo[C(CH3)CH2CH2CH2CH]* + H*", "face": "Ir(211)", "about": "Part of a network of reactions for the thermal atomic layer deposition of Ir on itself. The slab was cut from the crystal at rev-vdW-DF2's lattice (a = 3.859 Å), and is 8.5 Å thick, with its lowest 50% of atoms held. It has (111) terraces three atoms wide, between (100) steps. In rev-vdW-DF2's tests of this slab with Cl, CO and an adatom, a finer k-mesh than the energies' moved an energy of adsorption by up to 0.008 eV (0.4%), a wider cell (where the site was the same) by 0.009 eV (0.5%), and more held layers by 0.02 eV (1.2%), where the percentages are of those energies' mean size.", "method": "Plane-wave PAW DFT in our DFT code. rev-vdW-DF2 made the structures and vibrations, from starts that learned potentials proposed, and r²SCAN+rVV10, optB88-vdW and RPBE are single points on those structures. optB88-vdW is close kin to rev-vdW-DF2, so their agreement shows little, and RPBE has no dispersion, so it binds large fragments too weakly. A star marks what is adsorbed. Each fragment is alone in its cell on a clean face, where a film that grows is crowded and rough. Energies are electronic, with no zero-point energy unless they say so. The slab is Ir72, with its lowest 36 atoms held, in a cell of 1.09 nm² by 27.5 Å, with a dipole correction. Its k-mesh is 2×2 shifted for structures and 3×3 shifted for energies, which are extrapolated from a Gaussian smearing of 0.2 eV. Each energy had a search for lower electronic states. rev-vdW-DF2's also tested for a magnet, and the other methods have spin only where it found one. Wavenumbers are with the slab held still, so by the reduced mass the stretch of a bond to one of its atoms is too low, by up to about half where that atom is much the lighter. Reactants and products are each at their lowest found, and apart, from runs that aren't among those timed here. Atoms count as bonded within 1.22 times the sum of their covalent radii plus 0.1 Å, and hollows of different stacking aren't told apart.", "search": "The learned potential PET-MAD began 18 scans and 40 guesses with the bonds half made, and refined the lowest, which it also tried at 24 other places. Another learned potential climbed from 32 copies of the lowest tops. DFT tried 3 of the lowest paths, and a lower one may exist. Moves between sites and conformers are taken to be faster than the step. One calculator jumped between all these structures, which is the likely cause of any warning on its trajectory's energy.", "known_errors": ["Against 15 barriers of small molecules on Ru, Rh, Ir and NiAl, derived from measurements (three are those of functionals that match molecular beams, one of them RPBE), the mean absolute error was 0.41 eV (46% of the mean size) in rev-vdW-DF2, 0.50 (55%) in r²SCAN+rVV10, 0.35 (39%) in optB88-vdW and 0.16 (18%) in RPBE. On average rev-vdW-DF2 put the 7 from the gas 0.56 eV (77%) too low, the 5 splittings on the surface 0.29 eV (31%) too low and the 3 recombinations 0.28 eV (22%) too high. In rev-vdW-DF2, 29 differences between them of over 0.2 eV (0.87 on average) were 58% off, and 86% had the right sign. So rev-vdW-DF2 missed our pass mark (0.2 eV and 25%, with differences under 50% off and 85% right in sign). RPBE met it. Trends between faces are barely tested. No measured case had a halogen, a precursor or a large ligand, or was on Mo or a silicide.", "A random 162 steps were searched again on PET-MAD alone, about three times as hard and from another seed. In rev-vdW-DF2 its top was over 0.1 eV lower (about 14% of a typical barrier) in 24, and that much higher in 11. Only 10 of the lower ones were converged saddles that lead to the products, and those were at most 0.5 eV lower.", "As a test of the program alone, VASP made r²SCAN+rVV10 single points on the same structures for 1099 steps of smaller fragments without spin. Its barriers differed from our DFT code's by a mean 0.004 eV (0.6% of their mean size), and by at most 0.03."], "outcome": "The top is a saddle that was converged on DFT's forces, with a negative curvature along its mode. DFT relaxations from its two sides gave the structures before and after it. Those could stop at 0.05 eV/Å, so either may be a shelf and no true minimum.", "top_above_the_reactants_eV": {"rev-vdW-DF2": 0.04, "r²SCAN+rVV10": 0.0, "optB88-vdW": 0.13, "RPBE": 0.08, "range": "0.13 eV, of values near zero (0.13 eV without RPBE)"}, "reaction_energy_eV": {"rev-vdW-DF2": -0.98, "r²SCAN+rVV10": -1.11, "optB88-vdW": -0.9, "RPBE": -0.92, "range": "0.21 eV, 21% of their mean size (0.21 eV without RPBE)", "signs": "agree"}, "rates": {"about": "By transition-state theory, at kT/h over the highest in free energy of the top and the two sides, with no tunnelling, diffusion or count of equivalent paths. Where two fragments meet, a constant is per site, and is to be multiplied by both coverages. The adsorbate's atoms vibrate harmonically on a rigid slab, with imaginary modes and those under 50 cm⁻¹ raised to that, which understates the entropy of what is loosely bound.", "°C": [200, 300, 400], "forward": {"rev-vdW-DF2_zero_point_change_to_the_top_eV": -0.1, "rev-vdW-DF2_prefactor_over_the_top_at_300_°C_per_s": "4.5e+12", "log10_rate_constant_per_s": {"rev-vdW-DF2": [13.0, 13.1, 13.1], "r²SCAN+rVV10": [13.0, 13.1, 13.1], "optB88-vdW": [12.3, 12.4, 12.5], "RPBE": [12.9, 12.9, 12.9], "range": [0.7, 0.7, 0.6], "range_without_RPBE": [0.7, 0.7, 0.6]}}, "backward": {"rev-vdW-DF2_zero_point_change_to_the_top_eV": 0.0, "rev-vdW-DF2_prefactor_over_the_top_at_300_°C_per_s": "5.4e+12", "log10_rate_constant_per_s": {"rev-vdW-DF2": [1.5, 3.6, 5.0], "r²SCAN+rVV10": [0.2, 2.5, 4.1], "optB88-vdW": [1.8, 3.7, 5.0], "RPBE": [2.0, 3.9, 5.2], "range": [1.8, 1.4, 1.1], "range_without_RPBE": [1.6, 1.2, 0.9]}}}, "in_rev-vdW-DF2": {"apart": {"cyclo[C(CH3)CH2CH2CH2CH2]*": "H to 1 Ir (×2); C to 1 Ir", "cyclo[C(CH3)CH2CH2CH2CH]*": "C to 1 Ir; C to 2 Ir; H to 1 Ir", "H*": "H to 2 Ir"}, "along_the_path": {"before": {"eV_against_the_top_on_the_structures_mesh": 0.0, "parting_C6–H7_Å": 1.25, "bonded": "C to 1 Ir (×2); H to 1 Ir"}, "top": {"eV_against_the_top_on_the_structures_mesh": 0.0, "parting_C6–H7_Å": 1.36, "bonded": "C to 1 Ir (×2); H to 1 Ir"}, "after": {"eV_against_the_top_on_the_structures_mesh": -0.44, "parting_C6–H7_Å": 2.32, "bonded": "C to 1 Ir (×2); H to 2 Ir; H to 1 Ir"}}, "at_the_top": {"bonds_to_the_slab_Å": {"C5–Ir(s)": [2.14], "C6–Ir(s)": [2.28], "H7–Ir(s)": [1.77]}, "own_bonds_Å": {"C1–C5": 1.51, "C5–C6": 1.48, "C6–H7": 1.36, "C6–C9": 1.53, "C9–C12": 1.53, "C5–C15": 1.53, "C12–C15": 1.53}, "bader_charge_e": 0.11, "bader_charges_e": {"C1": 0.03, "C5": -0.07, "C6": -0.1, "C9": 0.05, "C12": 0.03, "C15": 0.04}, "work_function_eV": {"clean": 5.53, "with_it": 4.33}, "d_band_centre_of_the_bonded_atoms_when_clean_eV": -1.9, "largest_move_of_a_slab_atom_Å": 0.14, "wavenumbers_cm-1": "351i 57 62 76 201 203 237 298 321 343 392 558 579 618 686 796 824 843 887 898 954 968 1009 1028 1069 1093 1152 1172 1185 1197 1230 1244 1281 1321 1342 1372 1382 1413 1416 1427 1622 2498 2705 2885 2902 2923 2983 2988 2995 2998 3006", "structure_Å": "C1 0.00 0.00 2.72; H2 -0.38 0.92 2.20; H3 0.01 0.24 3.80; H4 -0.73 -0.80 2.56; C5 1.38 -0.40 2.25; C6 2.42 0.64 2.06; H7 2.78 0.89 0.77; H8 2.11 1.69 2.22; C9 3.71 0.17 2.72; H10 4.62 0.45 2.16; H11 3.76 0.66 3.71; C12 3.53 -1.34 2.89; H13 4.12 -1.76 3.72; H14 3.94 -1.89 1.98; C15 2.02 -1.55 3.02; H16 1.68 -2.54 2.68; H17 1.73 -1.45 4.09; Ir(s) 1.69 -0.35 0.14"}}, "run_times": ["a search for a fragment's poses with the learned potential PET-MAD (89 atoms): 479 s on 16 vCPUs (AMD EPYC).", "a search for a step's saddles with the learned potential PET-MAD (89 atoms): 1,390 s on 16 vCPUs (Intel Xeon).", "rev-vdW-DF2 search for a saddle and its ends in our DFT code, with the learned potential PET-MAD choosing the steps (89 atoms): 900 s on 16 vCPUs (AMD EPYC).", "rev-vdW-DF2 relaxation of a slab in our DFT code (72 atoms): 37 s on 16 vCPUs (AMD EPYC).", "rev-vdW-DF2 single point on a slab in our DFT code, with a search for lower electronic states, 3 runs (72 to 89 atoms): 43 to 546 s each on 16 vCPUs (AMD EPYC).", "r²SCAN+rVV10 single point on a slab in our DFT code, with a search for lower electronic states, 2 runs (72 to 89 atoms): 302 to 576 s each on 16 vCPUs (AMD EPYC, Intel Xeon).", "optB88-vdW single point on a slab in our DFT code, with a search for lower electronic states, 2 runs (72 to 89 atoms): 63 to 76 s each on 16 vCPUs (AMD EPYC).", "RPBE single point on a slab in our DFT code, with a search for lower electronic states, 2 runs (72 to 89 atoms): 53 to 113 s each on 16 vCPUs (AMD EPYC).", "searches for saddles and their ends with a learned potential, and not DFT (89 atoms): 28 s on one shared H100.", "rev-vdW-DF2 force constants of an adsorbate by finite differences in our DFT code, 3 runs (89 atoms): 672 to 1,427 s each on 16 vCPUs (AMD EPYC, Intel Xeon)."]}